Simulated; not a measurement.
{"material": "amorphous Si₇₈P₁₂La₁₀ oxide", "nominal_atomic_percent": {"La": 3.32, "O": 66.78, "P": 3.99, "Si": 25.91}, "how_its_cells_were_made": "The learned potential PET-MAD-S 1.6 cooled 6 melts of about 100 atoms (starting temperature 3700 to 4500 K) at 81 to 98 K/ps, with its pressure corrected to DFT's, to 45% of their starting temperature, and then to 300 K in a few ps. VASP, in r²SCAN+rVV10 without spin, then relaxed each glass's atoms and volume at 0 K. Springs kept the hot anions from pairing. So fast a quench leaves more disorder than a real glass has, and the composition may really crystallise or unmix.", "cell": "Number 6 of 6. One cell's values scatter about the glass's.", "atoms_in_the_cell": {"La": 4, "O": 68, "P": 4, "Si": 26}, "structure": {"method": "A learned potential's quench, last relaxed in r²SCAN+rVV10 by our DFT code.", "cubic_cell_side_angstrom": 11.599, "positions_angstrom": {"La": [[3.5, 2.15, 3.94], [1.29, 10.42, 11.58], [6.8, 2.08, 6.05], [0.99, 3.77, 0.58]], "O": [[3.54, 11.56, 3.17], [6.14, 11.23, 0.42], [5.26, 3.9, 6.27], [9.26, 10.84, 8.37], [5.95, 5.16, 8.65], [2.84, 6.87, 3.61], [6.38, 2.01, 8.49], [4.22, 0.71, 8.61], [3.68, 7.65, 6.05], [4.17, 3.23, 8.62], [3.87, 9.27, 4.09], [2.17, 9.63, 2.22], [2.37, 11.21, 7.21], [9.22, 7.45, 6.35], [9.64, 6.61, 10.98], [0.98, 4.49, 8.24], [10.39, 2.15, 1.96], [8.39, 0.5, 1.44], [8.37, 10.64, 10.83], [4.04, 8.12, 8.6], [2.89, 4.31, 2.84], [3.18, 3.73, 11.52], [9.59, 0.85, 6.17], [3.43, 11.14, 11.59], [6.96, 7.16, 2.15], [2.57, 8.19, 10.9], [5.14, 2.93, 1.5], [1.07, 1.76, 8.0], [6.38, 4.91, 3.02], [4.53, 6.51, 10.54], [5.03, 9.12, 10.89], [5.4, 7.01, 4.11], [11.49, 11.53, 1.54], [9.57, 7.59, 1.83], [10.43, 3.07, 7.94], [4.65, 9.7, 1.84], [1.24, 1.94, 2.38], [4.8, 10.32, 6.95], [2.19, 6.22, 1.09], [11.02, 6.78, 8.4], [5.83, 4.39, 11.17], [7.85, 9.57, 1.63], [0.21, 2.94, 10.27], [8.78, 1.61, 3.88], [1.77, 7.1, 7.87], [8.71, 8.48, 9.43], [11.12, 5.45, 1.21], [3.7, 5.57, 7.6], [7.0, 8.87, 6.29], [5.86, 2.45, 3.81], [7.11, 6.63, 10.51], [10.79, 2.94, 5.26], [10.41, 5.24, 6.46], [0.96, 11.15, 9.53], [11.5, 11.07, 7.1], [4.17, 1.17, 5.95], [9.48, 9.91, 5.84], [7.79, 3.03, 1.95], [0.19, 7.85, 0.33], [6.78, 10.08, 8.67], [7.1, 11.46, 6.39], [8.31, 8.41, 4.02], [4.97, 1.97, 10.61], [11.22, 0.75, 3.91], [1.19, 6.02, 10.28], [4.64, 6.23, 1.87], [8.66, 6.03, 8.5], [8.44, 3.55, 6.22]], "P": [[11.56, 1.13, 2.43], [5.86, 6.33, 2.79], [5.0, 1.97, 9.06], [3.47, 10.1, 2.8]], "Si": [[9.91, 11.03, 6.91], [3.9, 0.07, 7.09], [9.98, 3.69, 6.51], [5.87, 5.65, 10.17], [9.8, 6.39, 7.39], [8.79, 1.81, 2.27], [3.33, 7.12, 7.52], [8.47, 8.67, 5.63], [4.77, 10.38, 0.31], [10.49, 6.81, 0.73], [3.06, 5.81, 2.4], [3.9, 7.71, 4.49], [6.42, 10.21, 7.06], [8.55, 6.93, 9.85], [6.31, 3.29, 2.55], [8.25, 10.03, 9.33], [8.23, 8.24, 2.44], [1.55, 7.05, 11.47], [10.11, 1.55, 4.85], [7.69, 10.87, 0.67], [0.84, 6.04, 8.65], [1.07, 0.12, 8.04], [4.68, 3.3, 11.57], [4.84, 4.45, 7.67], [0.29, 3.03, 8.68], [4.09, 8.02, 10.21]]}}, "density": {"method": "The volume that VASP's r²SCAN+rVV10 gave after the learned potential's quench.", "known_error": "It was 4% from the measured density (root mean square) in 45 oxide glasses and dense films.", "g_per_cm3": 2.66}, "thermal_conductivity": {"method": "Calculated by the harmonic theory of Allen and Feldman, in r²SCAN+rVV10 without spin, by our plane-wave PAW DFT code. That relaxed the cell's atoms again at its volume, to 0.003 eV/Å, and found its force constants by perturbation theory, at 500 eV and Γ. They were interpolated to 4×4×4 wavevectors, with the long-ranged forces of the Born charges. A mode's diffusivity sums its couplings to the others by the heat flux, and we gave that sum's delta function a Gaussian's standard deviation of 1.4 meV, which is four spacings of the lower half of the modes. The modes have Bose–Einstein statistics, and the structure is frozen at every temperature. Anharmonicity, the long free paths of sound waves, any electrons' heat and a film's interfaces are left out.", "known_error": "It usually reads low, and it failed its check on films. For about 55 bulk oxide glasses at room temperature, it gave a median 0.8 of the measured value, and 0.65 to 1.1 for eight in ten. About a quarter of those were measured as diffusivities, which we multiplied by our own heat capacities. For 19 oxide and nitride films the median was 0.8 too, but that range was 0.5 to 1.6, and it predicted the changes between one laboratory's films no better than assuming none. In–Zn and In–Ga–Zn oxides read 0.45 to 0.75, and no oxide of Hf or Zr could be checked. Other temperatures are nearly unchecked, and the cold values can be much lower still, as Si₃N₄'s was at 100 K.", "at_300_k_w_per_m_k": 0.743, "along_x_y_and_z_at_300_k_w_per_m_k": [0.666, 0.695, 0.868], "by_temperature_w_per_m_k": {"100 K": 0.395, "150 K": 0.529, "200 K": 0.623, "250 K": 0.691, "300 K": 0.743, "400 K": 0.816, "500 K": 0.862, "600 K": 0.893}}, "dielectric_response": {"method": "Perturbation theory in r²SCAN+rVV10 by our DFT code, on a shifted 2×2×2 mesh, with the ions' part from the harmonic modes at Γ. One soft mode can dominate that part in a cell.", "known_error": "These weren't themselves checked against measurements. In 356 oxide cells both constants were a median 2% above those of a method in VASP, whose static constant erred by about 25% against measured oxides. That one was 1.6 to 1.8 times too high for five of nine films with much La or Zr, and only 0.4 to 0.6 of the four highest measured constants, those of Nb₂O₅, SrTa₂O₆, LaLuO₃ and a bismuth borate.", "electronic_dielectric_constant": 2.31, "static_dielectric_constant": 5.14, "mean_born_charges_e": {"La": 3.78, "O": -1.68, "P": 3.46, "Si": 3.28}}, "run_times": ["r²SCAN+rVV10 relaxation, perturbation theory with a field and Allen–Feldman sums in our DFT code (102 atoms): 516 s on 16 vCPUs (AMD EPYC)."]}